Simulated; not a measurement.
{"formula": "Sc3InN2", "space_group": "P6_3/mmc", "property": "orbital make-up of the electronic states", "method": {"name": "r²SCAN, with Löwdin's projections of the states", "program": "our DFT code", "known_error": "In our tests on 61 crystals, our DFT code and VASP agreed within 0.05 eV on a centre and 1 point on a share nine times in ten, but another choice of orbitals often changes a share by 10 to 60% of itself, and typically moves a centre by 0.1 eV, or by 0.3 for an early metal's d and 0.7 for a metal's p."}, "notes": ["Our DFT code projects the states on free atoms' orbitals, made orthogonal by Löwdin's method, and our own script averages over energy, so counts and shares are approximate.", "A shell's centre is the mean energy of the middle 80% of its filled states, over all its element's atoms, and its marks are the means around their 10% and 90% points. Its count includes its share of the bonds, so a formally empty shell has one too.", "What a shell has below the lowest energy that is counted, as in the 2s bands of N, O and F, is left out, so its count can be short.", "Energies are from the Fermi level, and states are counted down to −12 eV, or −17 for In 5s. A shell may have gaps between its marks, so its centre is a mean and needn't be a level. Weight in a distant band can pull a mark far out, and the centre too.", "Densities of states are of both spins, and are converged to about 5%, except beside narrow peaks and in dips. Those at the Fermi level are averaged over about 0.1 eV, so beside a steep edge they take in its tail.", "The rest of the states lies in shells that aren't named, such as most elements' outer s, or in no orbital, as between the atoms. Most metals' empty p shells aren't projected on, so their neighbours' counts and shares take in part of that weight.", "The d shell of Sc is wide enough to take in part of the neighbours' states, so its weight in the filled states and at the Fermi level can be too high.", "These states are calculated without spin–orbit coupling, which would split In 5p."], "values": {"filled_shells": {"Sc 3d": {"electrons_per_atom": 1.6, "centre_eV": -2.91, "lower_mark_eV": -5.1, "upper_mark_eV": -0.3}, "In 5s": {"electrons_per_atom": 1.2, "centre_eV": -5.22, "lower_mark_eV": -8.1, "upper_mark_eV": -1.9}, "In 5p": {"electrons_per_atom": 2.3, "centre_eV": -2.32, "lower_mark_eV": -6.4, "upper_mark_eV": -0.6}, "N 2p": {"electrons_per_atom": 4.2, "centre_eV": -4.05, "lower_mark_eV": -5.2, "upper_mark_eV": -3.3}}, "states_at_the_fermi_level_per_eV_per_atom": 0.34, "mean_states_per_eV_per_atom_in_ranges_from_the_fermi_level": {"−1.5 to 0 eV": 0.33, "−0.3 to 0 eV": 0.31, "0 to 0.3 eV": 0.33, "0 to 1.5 eV": 0.37}, "shares_at_the_fermi_level_percent": {"Sc 3d": 78, "In 5p": 13, "N 2p": 2, "In 5s": 2, "the rest": 4}, "states_at_the_fermi_level_per_eV_per_atom_of_its_element": {"Sc 3d": 0.54, "In 5s": 0.046, "In 5p": 0.27, "N 2p": 0.025}}, "structure": {"cell": {"a": 3.236, "c": 20.036}, "sites": [["Sc", "2a", 0, 0, 0], ["Sc", "4f", "1/3", "2/3", 0.1235], ["In", "2b", 0, 0, 0.25], ["N", "4f", "1/3", "2/3", 0.5667]], "relaxed_in": "r²SCAN", "starting_structure": "a calculated one from the Open Quantum Materials Database"}, "ground_state": {"method": "r²SCAN", "program": "our DFT code", "energy_above_hull_meV_per_atom": 6, "magnetic_order": "none"}, "notes_on_the_results": {"notes": ["Within 1.5 eV of the Fermi level the density of states, per eV and atom and averaged over about 0.1 eV, is highest (0.66) at +1.45 eV. Within 1.5 eV of the Fermi level it is lowest (0.24) at +0.65 eV."]}, "run_times": {"this_property": ["Our DFT code, r²SCAN single point with density of states (12 atoms, 507 k-points, 2,116-point k-mesh for the density of states): 15 s on 16 vCPUs (AMD EPYC)."]}}